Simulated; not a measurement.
{"defect": "As in place of Ga (an antisite)", "place": "0.9 Å into the In₀.₅Ga₀.₅As from interface 2, the lower (110) face of In₀.₅Ga₀.₅As under Al₂O₃", "stack": "Al₂O₃ on In₀.₅Ga₀.₅As(110)", "series": ["As on the Ga site of In₀.₅Ga₀.₅As in a stack of Al₂O₃ on In₀.₅Ga₀.₅As(110), by its depth at interface 2, the lower (110) face of In₀.₅Ga₀.₅As under Al₂O₃"], "model": "The clean cell has 262 atoms and is 11.8 × 12.5 Å in the plane. It repeats 18 Å of In₀.₅Ga₀.₅As and 12 Å of amorphous Al₂O₃, with no vacuum. The cell is a periodic stack of 18 Å of In₀.₅Ga₀.₅As(110), at its own r²SCAN lattice in the plane, and 12 Å of amorphous Al₂O₃, of about 3.2 g/cm³. The alloy is ordered, with In and Ga in alternate (110) planes, and Ga in the outer ones. The channel's two faces have 8 Ga–O, 4 As–Al, 2 Ga–H and 2 As–H bonds. The film has just enough oxygen to close every shell. The learned potentials NEP89 and PET-MAD melted the film and cooled it over about 110 ps, with restraints that kept the faces' chosen bonds, the layers and a small dipole, and kept it from crystallising. It was chosen from several such quenches for a clean gap and a weak field in the channel, in r²SCAN. r²SCAN made and undid 12 defects in it, to let it settle, and relaxed its atoms and its period. A real interface has many local structures, and this is only one model. Its faces' As was allowed to bond to the film's metal but not to O, which sets a large dipole. Six As and two Ga atoms there are threefold. In HSE06 the film's bands, and probably its defects' levels with them, lie 1.5 eV lower against the channel than on a cation-terminated (001) face, and the barrier for electrons is 1.2 eV in place of 2.8. Measured barriers are nearer the latter.", "method": "Plane-wave PAW DFT in our DFT code, with waves that fade out about a cutoff of 510 eV and end at 561, the one k-point (¼, ¼, ¼) and 0.01 eV of Gaussian smearing. The meta-GGA r²SCAN and the screened hybrid HSE06 each relaxed all the atoms, at a fixed lattice. The learned potential PET-MAD, which knows no charge, relaxed 46 starts near this site and proposed 16 forms. Rough neutral single points, and then the relaxed states' orbitals, suggested which charges could be stable with the Fermi level between about -1.6 and 2.2 eV on HSE06's scale below. No charge past ±4 was tried, nor past ±2 in a cell that differs from the clean one only by an O atom or an added H. r²SCAN relaxed the likeliest forms, and some that were built by rule, with the charge +2, +1, 0, −1 or −2. In each charge that it held, it also relaxed any new form among the lowest two that another learned potential found from those forms and 32 or more distortions. That search had two rounds, whose starts and forms are counted together, repeats included. The second had more and other distortions, and handed up to twice as many forms to r²SCAN. HSE06 relaxed the lowest of them and further starts, with the charge 0, −1 or −2. Each charge's lowest state was then solved again, in every functional, with a free spin and a search for lower electronic states. A charge counts only if it stays at the defect. Its periodic images are removed by this study's own solution of Komsa and Pasquarello's model, with a Gaussian charge and a fitted dipole between layers of calculated permittivity, lined up at the far atoms. As a check, HSE06 relaxed each state again in a cell of twice the area, without that search. A layer's band edges are calculated apart, in the same functional on a k-mesh, and lined up by the potential at its inner atoms. They are the bulk material's, and lack a thin layer's confinement, though a monolayer's are those of the lone sheet. A crystal's have r²SCAN's shift from spin–orbit coupling, which nothing else has, and a glass's lie in the tails of its bands. No energy has vibrations or temperature.", "known_errors": "Against 10 measured levels of dangling bonds at Si and SiC under SiO₂, HSE06 was 0.58 eV off on average (28% of the gap). That failed our check, as it did no better between like cases than predicting no change. On Si its +1/0 levels were on average 0.31 eV too low (28%), and its 0/−1 levels 0.13 eV too high (12%). On SiC those of a C adatom over a second-layer C, which may not be the measured centre, were 2.01 eV too high (62%). Against 46 measured levels of main-group defects in bulk crystals, placed in the middle of such stacks' channels, HSE06 gave a value for 43, and was 0.13 eV off on average (7% of the gap). That missed our marks, but beat predicting no change between like cases. Against 24 measured levels of transition metals placed likewise, HSE06 was 0.18 eV off on average (13% of the gap). That passed our check. Against 9 measured levels in insulators, which are less surely assigned, HSE06 gave a value for 7, and was 0.54 eV off on average (8% of the insulator's calculated gap), mostly too low. That missed our marks, but beat predicting no change between like cases. Against 36 measured valence offsets at insulators, HSE06 was 0.73 eV off on average (36% of their size), mostly too low. That missed our marks, but beat predicting no change between like cases. HSE06's isotropic hyperfine couplings were a median of 22% from 9 measured ones. That missed our marks, but beat predicting no change between like cases. This stack's HSE06 barrier for holes from In₀.₅Ga₀.₅As into amorphous Al₂O₃, as a mean over its interfaces, is 1.04 eV (39%) over one laboratory's measurement. This stack's HSE06 barrier for electrons from the valence edge of In₀.₅Ga₀.₅As into amorphous Al₂O₃, as a mean over its interfaces, is 1.63 eV (48%) under the median of 2 laboratories' measurements. A 4×4 k-mesh moved r²SCAN's formation energies of seven defects by up to 0.03 eV (about 1%) in a stack on Si that is 12 Å wide, and a Si vacancy's by 0.18 eV (about 5%) in one of 11 Å. The search for forms had one round unless the method says two, and it can miss a lower one, above all in a glass. After one round, a harder search put some charge over 0.1 eV lower in r²SCAN in 18 of 70 random defects, by 0.55 eV on average (19% of those formation energies) and up to 1.3. After two, a third round did so in 8 of 50 others, by 0.47 eV on average (23% of those formation energies) and up to 1.0. A state with fewer than two unpaired electrons had our DFT code's light search for lower electronic states, and its standard one lowered none of 180 such states. In 139 defects, VASP's r²SCAN levels on the same structures differed by 0.02 eV on average (0.8% of the first layer's HSE06 gap).", "notes": ["In HSE06's charge −1 the stack has rebonded well beyond the defect, and an atom over 5 Å away has moved by over 1 Å. Its energy and levels include that rearrangement.", "A cell of twice the area moves HSE06's energy of charge −1 by +0.17 eV, so the values aren't converged to better than that.", "At a level outside the gap of In₀.₅Ga₀.₅As, one of the two charges would in time give its carrier to those bands. It stays at the defect here, since this thin cell's gap is wider or its own atoms hold it."], "conventions": "Edges, levels and orbitals count from each functional's own valence edge of In₀.₅Ga₀.₅As, where that layer comes nearest to the defect. A formation energy has the Fermi level there, and exchanges atoms with grey As and α-Ga. A solid element has its r²SCAN structure, with rVV10 for As, a dense k-mesh, and no spin unless it's Cr, Mn, Fe, Co or Ni. A hybrid's energy for a metal is a doubtful zero, as the program often warned there of an unstable state, and its search lowered Co and Ni by 0.1 to 0.3 eV an atom. Atoms keep their numbers in the clean stack. The near atoms' places count from the defect's centre, with z across the layers. Each is at its periodic image nearest that, so a bond may cross the cell's edge. An IAO charge is an atom's charge in our DFT code's intrinsic atomic orbitals. A distortion includes any shift of whole layers against each other, which so small a cell can exaggerate.", "the_site_in_the_clean_stack_in_HSE06": {"atoms": [{"atom": "Ga11", "bonds_angstrom": ["O 2.120", "As 2.422", "As 2.460", "As 2.568"], "bond_angles_degrees": [91.1, 104.1, 108.3, 110.3, 112.8, 128.9], "iao_charge": 0.31}]}, "band_edges_eV": {"HSE06": {"In₀.₅Ga₀.₅As": {"valence": 0.0, "conduction": 0.52}, "amorphous Al₂O₃": {"valence": -3.28, "conduction": 2.16}}, "HISS": {"In₀.₅Ga₀.₅As": {"valence": 0.0, "conduction": 0.84}, "amorphous Al₂O₃": {"valence": -3.83, "conduction": 2.67}}, "TASK": {"In₀.₅Ga₀.₅As": {"valence": 0.0, "conduction": 0.83}, "amorphous Al₂O₃": {"valence": -2.86, "conduction": 3.25}}, "r²SCAN": {"In₀.₅Ga₀.₅As": {"valence": 0.0, "conduction": 0.19}, "amorphous Al₂O₃": {"valence": -2.64, "conduction": 1.74}}, "G₀W₀ from HSE06, in the bulk crystal, on HSE06's scale, with no like correction to the defect's levels": {"known_error": "G₀W₀'s edges aren't shown to be better than the hybrids'. It has no vertex terms or vibrations, its gap of Si is 1.41 eV, or 26% over the 1.12 measured at room temperature, and a start from r²SCAN made seven crystals' gaps 6 to 15% narrower.", "In₀.₅Ga₀.₅As": {"valence": -0.53, "conduction": 0.14}}}, "lowest held charges as the Fermi level rises through the gap of In₀.₅Ga₀.₅As": {"HSE06": ["0"], "HISS": ["0"], "TASK": ["0", "−1"], "r²SCAN": ["0"]}, "charge_transition_levels": [{"charges": "0/−1", "eV": {"HSE06": 0.62, "TASK": 0.65, "r²SCAN": 0.38}, "against In₀.₅Ga₀.₅As": {"over the conduction edge": ["HSE06", "r²SCAN"], "in the gap": ["TASK"]}, "in_HSE06": {"both_charges_can_be_the_lowest": true, "mass_weighted_distortion_angstrom_root_u": 13.8, "note": "The two charges differ in their bonds, so the distortion and any relaxation energy include that rebonding, which may have a barrier.", "from the edges of In₀.₅Ga₀.₅As, eV": {"over_valence": 0.62, "under_conduction": -0.1}, "from the edges of amorphous Al₂O₃, eV": {"over_valence": 3.9, "under_conduction": 1.53}, "eV in a cell of twice the area": 0.76}}], "charge_states": [{"charge": "0", "formation_energy_eV": {"HSE06": 1.17, "HISS": 1.21, "r²SCAN": 1.2}, "in_HSE06": {"net_spin_moment_mu_B": 0, "atoms": [{"atom": "As263", "bonds_angstrom": {"As23": 2.449, "As7": 2.46, "As12": 2.511}, "bond_angles_degrees": [105.1, 109.3, 113.5], "iao_charge": 0.18}], "new_bonds_angstrom": {"As7–As263": 2.46, "As12–As263": 2.51, "As23–As263": 2.45, "H110–Al204": 1.9}, "largest_move_of_a_host_atom_angstrom": {"within 5 Å": 0.64, "beyond": 1.12}, "included_correction_for_periodic_images_eV": -0.01, "near_atoms_angstrom": {"As263": [0.0, 0.0, 0.0], "As23": [1.25, 0.1, 2.1], "As7": [-1.49, -1.96, 0.04], "As12": [-1.51, 1.97, -0.36], "O122": [1.2, 1.47, -1.95], "Al186": [1.26, -0.12, -2.58], "O181": [0.81, -1.86, -2.7], "In18": [2.93, -1.93, 1.85], "Al221": [-2.65, -2.11, -2.15], "Ga10": [-0.1, 4.02, 0.05], "In15": [2.94, 2.16, 1.81], "O213": [-1.89, -1.07, -3.47], "Ga8": [-0.05, -4.11, 0.07], "In21": [-3.0, 2.12, 1.84], "Ga33": [-0.19, 0.15, 4.15], "Al179": [1.17, 3.02, -2.61], "In24": [-3.17, -1.89, 2.08]}}, "change of HSE06's formation energy in a cell of twice the area, eV": 0.04, "higher_forms_without_the_electronic_search": {"HSE06": [{"eV_higher": 0.12, "net_spin_moment_mu_B": 0, "new_bonds_angstrom": {"As7–As263": 2.46, "As12–As263": 2.5, "As23–As263": 2.46, "O122–Al177": 2.04, "Al186–As263": 2.77}}], "r²SCAN": [{"eV_higher": 0.13, "net_spin_moment_mu_B": 0, "new_bonds_angstrom": {"As7–As263": 2.47, "As12–As263": 2.51, "As23–As263": 2.47, "O122–Al177": 2.06, "Al186–As263": 2.76}}, {"eV_higher": 0.44, "net_spin_moment_mu_B": 0, "new_bonds_angstrom": {"As7–As263": 2.51, "As12–As263": 2.48, "As23–As263": 2.45, "H110–Al204": 1.92}}]}}, {"charge": "−1", "formation_energy_eV": {"HSE06": 1.79, "r²SCAN": 1.58}, "in_HSE06": {"net_spin_moment_mu_B": 1, "atoms": [{"atom": "As263", "bonds_angstrom": {"As7": 2.452, "As23": 2.517, "Al186": 2.672, "As12": 2.772}, "bond_angles_degrees": [99.6, 102.8, 105.2, 114.3, 115.9, 118.2], "iao_charge": 0.03}, {"atom": "As12", "bonds_angstrom": {"Ga10": 2.446, "In21": 2.628, "As263": 2.772}, "bond_angles_degrees": [93.5, 97.7, 104.6], "iao_charge": -0.24, "iao_charge_in_the_clean_stack": -0.24}, {"atom": "O150", "bonds_angstrom": {"Al143": 1.757, "Al127": 1.838, "Al123": 2.055}, "bond_angles_degrees": [91.1, 118.6, 141.3], "iao_charge": -0.91, "iao_charge_in_the_clean_stack": -0.89}, {"atom": "Al167", "bonds_angstrom": {"O151": 1.712, "O130": 1.767, "O159": 1.796, "O214": 1.819}, "bond_angles_degrees": [92.4, 103.6, 105.6, 106.2, 111.7, 136.2], "iao_charge": 1.35, "iao_charge_in_the_clean_stack": 1.34}, {"atom": "O151", "bonds_angstrom": {"Al167": 1.712, "Al253": 1.745}, "bond_angles_degrees": [134.4], "iao_charge": -0.92, "iao_charge_in_the_clean_stack": -0.92}, {"atom": "Al156", "bonds_angstrom": {"O213": 1.771, "O130": 1.783, "O181": 1.799, "O119": 1.835}, "bond_angles_degrees": [86.3, 96.4, 103.0, 115.7, 116.6, 124.9], "iao_charge": 1.34, "iao_charge_in_the_clean_stack": 1.33}, {"atom": "O164", "bonds_angstrom": {"Al197": 1.716, "Al144": 1.731}, "bond_angles_degrees": [135.3], "iao_charge": -0.95, "iao_charge_in_the_clean_stack": -0.89}, {"atom": "Al177", "bonds_angstrom": {"O139": 1.847, "O233": 1.853, "O220": 1.879, "O122": 1.916, "As6": 2.552}, "iao_charge": 1.17, "iao_charge_in_the_clean_stack": 1.35}], "new_bonds_angstrom": {"As6–Al177": 2.55, "As7–As263": 2.45, "As12–As263": 2.77, "As23–As263": 2.52, "H110–Al204": 1.89, "O122–Al177": 1.92, "Al123–O150": 2.06, "O140–Al152": 2.16, "Al186–As263": 2.67}, "broken_bonds_angstrom": {"O150–Al167": 2.64, "O151–Al156": 2.85, "O164–Al177": 3.4}, "largest_move_of_a_host_atom_angstrom": {"within 5 Å": 1.34, "beyond": 1.07}, "hirshfeld_spins": {"As12": 0.38, "As263": 0.14, "As23": 0.09, "As7": 0.08}, "hyperfine_couplings_MHz": [{"atom": "As263", "isotope": "As-75", "isotropic": 1736.9, "principal_values": [1673.3, 1707.9, 1829.6]}, {"atom": "As12", "isotope": "As-75", "isotropic": 50.8, "principal_values": [-76.2, -75.4, 303.9]}, {"atom": "As23", "isotope": "As-75", "isotropic": 200.9, "principal_values": [175.0, 178.0, 249.8]}, {"atom": "As7", "isotope": "As-75", "isotropic": 164.9, "principal_values": [140.3, 144.7, 209.6]}], "localised_orbitals": [{"eV": 0.72, "spin": "up", "filling": 1.0, "share_on_the_near_atoms": 0.76, "largest_shares": {"As12": 0.29, "As263": 0.18, "As23": 0.09, "As7": 0.08}}], "included_correction_for_periodic_images_eV": 0.01, "near_atoms_angstrom": {"As263": [-0.14, -0.02, -0.12], "As23": [1.32, -0.04, 1.92], "As7": [-1.37, -2.14, -0.06], "Al186": [1.19, -0.18, -2.43], "As12": [-1.66, 2.25, -0.62], "O122": [1.55, 1.52, -1.99], "O181": [0.77, -1.98, -2.79], "In21": [-2.92, 2.11, 1.68], "In15": [2.9, 2.07, 1.79], "Ga33": [-0.09, 0.07, 4.0], "O213": [-2.04, -0.98, -3.37], "Al221": [-2.65, -2.21, -2.14], "In18": [3.03, -2.04, 1.82], "O220": [2.98, -0.25, -2.82], "Ga10": [-0.17, 4.11, -0.08], "In24": [-3.04, -2.0, 1.98], "Al179": [1.15, 3.08, -2.65], "Ga8": [0.03, -4.23, -0.03], "Al156": [-0.68, -2.0, -3.86], "Al177": [3.38, 1.57, -2.55], "O119": [-1.55, -3.37, -3.01], "Al253": [1.42, -3.61, -2.88], "As6": [4.5, 2.01, -0.3], "O139": [2.78, 3.13, -3.32], "Al144": [1.61, -0.05, -5.68], "O130": [-0.68, -2.52, -5.57], "O151": [-4.47, -4.22], "O233": [5.03, 1.64, -3.4], "Al143": [-1.77, -5.05, -3.43], "O164": [3.03, 0.92, -5.87], "Al167": [0.21, -4.03, -5.8], "O150": [-2.1, -5.12, -5.16], "O159": [1.72, -3.77, -6.73], "Al197": [4.12, 1.24, -7.15], "Al127": [-3.81, -4.79, -5.73], "O214": [-0.6, -4.86, -7.2], "Al123": [-1.72, 6.19, -6.82]}}, "change of HSE06's formation energy in a cell of twice the area, eV": 0.17, "higher_forms_without_the_electronic_search": {"r²SCAN": [{"eV_higher": 0.63, "net_spin_moment_mu_B": 1, "new_bonds_angstrom": {"As7–As263": 2.47, "As12–As263": 2.73, "As23–As263": 2.53, "H110–Al204": 1.91, "O122–Al177": 1.99, "Al186–As263": 2.71}}, {"eV_higher": 0.7, "net_spin_moment_mu_B": 1, "new_bonds_angstrom": {"As7–As263": 2.47, "As12–As263": 2.72, "As23–As263": 2.54, "O122–Al177": 1.98, "Al186–As263": 2.7}}, {"eV_higher": 1.19, "net_spin_moment_mu_B": 1, "new_bonds_angstrom": {"As7–As263": 2.6, "As12–As263": 2.53, "As23–As263": 2.49}}]}}], "charges_tried_and_not_held": {"HSE06": {"−2": "the charge or a change of bonds went elsewhere in the stack"}, "HISS": {"−1": "the charge or a change of bonds went elsewhere in the stack"}, "r²SCAN": {"+2": "a hole lay in the stack's own filled states, wholly or in part", "+1": "the charge or a change of bonds went elsewhere in the stack"}}, "agreement_of_the_functionals": {"formation_energies_of_one_sign": "2 of 2"}, "run_times": ["r²SCAN relaxation in our DFT code (262 atoms): 150 s on 16 vCPUs (AMD EPYC).", "search of the defect's forms with the learned potential PET-MAD, 2 runs (262 atoms): 185 to 514 s each on 16 vCPUs (AMD EPYC).", "r²SCAN single point with a search for lower states in our DFT code (262 atoms): 126 s on 32 vCPUs (AMD EPYC).", "r²SCAN rough single points on the proposed forms in our DFT code, 2 runs (262 atoms): 254 to 325 s each on 16 vCPUs (Intel Xeon).", "r²SCAN relaxation in our DFT code, 29 runs (262 atoms): 16 to 39 s each on one H100.", "relaxations with a learned potential, and not DFT, 6 runs (262 atoms): 6 to 17 s each on one shared H100.", "r²SCAN single point with a search for lower states in our DFT code, 3 runs (262 atoms): 16 to 20 s each on one H100.", "HSE06 relaxation in our DFT code, 2 runs (262 to 524 atoms): 30 to 64 s each on one H200.", "HSE06 single point with a search for lower states in our DFT code (262 atoms): 59 s on one H200.", "HSE06 relaxation in our DFT code, 7 runs (262 to 524 atoms): 23 to 177 s each on one H100.", "HSE06 single point with a search for lower states in our DFT code, 3 runs (262 atoms): 55 to 61 s each on one H100.", "HISS single point with a search for lower states in our DFT code, 3 runs (262 atoms): 72 to 85 s each on one H100.", "TASK single point with a search for lower states in our DFT code, 2 runs (262 atoms): 17 to 26 s each on one H100.", "TASK single point with a search for lower states in our DFT code (262 atoms): 118 s on 32 vCPUs (AMD EPYC)."]}